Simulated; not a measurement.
{"formula": "CaO", "space_group": "Fm-3m", "property": "relaxed structure and ground state", "method": {"name": "rev-vdW-DF2", "program": "VASP 6.6.1", "in_general": "The crystal is relaxed with density functional theory in VASP, a plane-wave PAW code, using rev-vdW-DF2, a nonlocal van der Waals functional, with spin. DFT starts from a learned potential's guess (PET-MAD or PET-OMat) where that lies near the starting structure, and from the starting structure too where the guess goes far. A few collinear magnetic orders are tried wherever a moment survives, and the relaxation keeps the starting symmetry unless such an order lowers it. All this is at 0 K, for perfectly ordered crystals, without zero-point energy, spin–orbit coupling or a Hubbard U. VASP gives the energies, forces and stresses, and our own optimiser moves the atoms and the cell, with the stress corrected for the finite cutoff."}, "values": {"volume_Å3_per_atom": 13.76, "density_g_per_cm3": 3.38, "formation_energy_eV_per_atom": -3.19, "band_gap_eV": 3.62, "least_direct_gap_eV": 4.0, "magnetic_order": "none"}, "structure": {"cell": {"a": 4.792}, "sites": [["Ca", "4a", 0, 0, 0], ["O", "4b", 0.5, 0.5, 0.5]], "relaxed_in": "rev-vdW-DF2", "starting_structure": "a measured one from the Crystallography Open Database", "before_relaxation": {"space_group": "Fm-3m", "cell": {"a": 4.811}, "sites": [["Ca", "4a", 0, 0, 0], ["O", "4b", 0.5, 0.5, 0.5]]}}, "measured": ["Measured at 300 K: a = 4.811 Å (Fiquet et al., Physics and Chemistry of Minerals, 1999; COD 9006712). The relaxed volume is 1.2% smaller."], "notes_on_the_results": {"notes": ["Relaxed CaO: space group Fm-3m, 2 atoms in the primitive cell, 13.76 Å³ per atom, 3.38 g/cm³", "Neighbours: Ca has 6 O at 2.40 Å [CaO₆ octahedron]. O has 6 Ca at 2.40 Å. The shortest Ca–Ca distance is 3.39 Å.", "Formation energy: −3.190 eV per atom, from fcc Ca (space group Fm-3m) and O₂ molecules.", "Magnetism: no moments survive from a start with parallel spins.", "Band gap (rev-vdW-DF2): 3.62 eV, indirect, from Γ to X. The least direct gap is 4.00 eV, at X."]}, "run_times": {"this_calculation": ["VASP, rev-vdW-DF2 single point, 2 runs (2 atoms): 11 s (9×9×9 k-mesh) and 24 s (6×6×6 k-mesh, spin-polarised, light settings) on 16 vCPUs.", "The learned potential PET-OMat, finite-difference Hessian to precondition DFT's relaxation (2 atoms): 12 s on 4 vCPUs (AMD EPYC).", "VASP, rev-vdW-DF2 relaxation (2 atoms, 6×6×6 k-mesh, 2 steps): 11 s on 16 vCPUs (AMD EPYC).", "VASP, rev-vdW-DF2 single point with band energies (2 atoms, 7×7×7 k-mesh, bands at 78 k-points): 15 s on 16 vCPUs (AMD EPYC).", "Together these used 17 vCPU-minutes."]}}